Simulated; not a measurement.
{"formula": "C7H14BiNO2S2", "space_group": "P2_1", "property": "refractive index and optical absorption", "method": {"name": "r²SCAN+rVV10 by independent particles, moved to HSE06's gap, without excitons, local fields, phonons or spin–orbit coupling", "program": "dft", "known_error": "In our tests on three crystals of molecules or rare-gas atoms the refractive index was 6 to 9% too high, partly because their relaxed cells are denser than the measured ones."}, "notes": ["If p, d or f levels of Bi form a band edge, spin–orbit coupling mixes them, which can brighten a weak or forbidden transition, though not one that parity forbids.", "The onsets rest on HSE06's gap, which is too narrow in such crystals, and leave out excitons, which lower a real edge and so take back much of that error, or reverse it. In our two tests, that gap lay 0.3 and 0.4 eV above the measured edge of absorption.", "Coordinates of k are in the reciprocal axes of the conventional cell.", "The remaining notes are on the crystal's structure and ground state.", "Without spin–orbit coupling, the gap in r²SCAN+rVV10 of a compound of Pb, Bi or Po can be far wider than the real one, as it is in PbTe and Bi₂Te₃.", "With spin–orbit coupling a gap in r²SCAN+rVV10 is usually too narrow, so it needn't be nearer the real one than the gap without."], "caution": "Some of these results are doubtful; see the notes after them.", "structure": {"cell": {"a": 8.736, "b": 7.264, "c": 9.14, "beta": 110.17}, "sites": [["N", "2a", 0.1031, 0.0028, 0.255], ["H", "2a", 0.0063, 1.0381, 0.0097], ["H", "2a", 0.0125, 0.9205, 0.6458], ["H", "2a", 0.0383, 0.5892, 0.6154], ["H", "2a", 0.0289, 0.789, 0.37], ["H", "2a", 0.0906, 0.3127, 0.8307], ["H", "2a", 0.1077, 0.3892, 0.2356], ["H", "2a", 0.1104, 0.7171, 0.2252], ["H", "2a", 0.1168, 0.6521, 0.8142], ["H", "2a", 0.1819, 0.1725, 0.1065], ["H", "2a", 0.202, 0.931, 0.0837], ["H", "2a", 0.3815, 0.8055, 0.9694], ["H", "2a", 0.3668, 0.0868, 0.8012], ["H", "2a", 0.4175, 0.2659, 0.0272], ["H", "2a", 0.4596, 0.4651, 0.9379], ["Bi", "2a", 0.3987, 0.0384, 0.4374], ["C", "2a", 0.0044, 0.6412, 0.7122], ["C", "2a", 0.0338, 0.8182, 0.2546], ["C", "2a", 0.0748, 0.3283, 0.3298], ["C", "2a", 0.1243, 0.0384, 0.1042], ["C", "2a", 0.3935, 0.5649, 0.2047], ["C", "2a", 0.4543, 0.9753, 0.8107], ["C", "2a", 0.491, 0.8719, 0.9631], ["O", "2a", 0.2636, 0.5595, 0.0946], ["O", "2a", 0.4111, 0.6494, 0.3344], ["S", "2a", 0.2548, 0.3185, 0.507], ["S", "2a", 0.3558, 0.8205, 0.646]], "relaxed_in": "r²SCAN+rVV10", "starting_structure": "a measured one from the Crystallography Open Database"}, "values": {"refractive_index_at_long_wavelengths": 1.89, "electronic_permittivity": 3.57, "refractive_index_at_589_nm": 1.95, "refractive_index_at_589_nm_by_polarisation": {"at 15° from c": 1.92, "along b": 1.96, "at 35° from a": 1.97}, "birefringence_at_long_wavelengths": 0.049, "birefringence_at_589_nm": 0.05, "abbe_number": 21, "onset_of_direct_absorption_at_1_per_μm_eV": 4.22, "onset_above_band_gap_eV": 0.07, "onset_of_direct_absorption_at_10_per_μm_eV": 4.4, "direct_absorption_at_589_nm_per_μm": 0, "efficiency_of_an_ideal_solar_cell_0.5_μm_thick_by_direct_absorption_percent": 0.0}, "ground_state": {"method": "r²SCAN+rVV10", "program": "dft", "energy_above_hull_meV_per_atom": 139, "magnetic_order": "none"}, "notes_on_the_results": {"notes": ["Every transition is moved up by 0.74 eV, which makes the least direct gap 4.22 eV, as in HSE06. The band gap in HSE06 is 4.15 eV, and without phonons nothing is absorbed between the two.", "The transition across r²SCAN+rVV10's least direct gap, at a point near k = (0, 0.27, 0.5), is weak: its Kane energy 2|p|²/m is 0.29 eV, as a mean over polarisations. The first transition at that point whose mean Kane energy is 1 eV or more lies 0.51 eV higher.", "The polarisations' onsets lie close together: their spread, from where one reaches 1 per μm to where all do, is 0.04 eV.", "Up to 11 eV, the mean ε₂, smoothed by 0.1 eV, has peaks of 4.1 at 5.1 eV, 4.1 at 6.0 eV and 3.0 at 7.1 eV.", "Spin–orbit coupling, which is left out, narrows the least direct gap by 0.73 eV, and may move the onsets by as much.", "The remaining notes are on the crystal's structure and ground state.", "Its volume ends 6% smaller than in the measured structure from which it began. The calculation leaves out thermal and zero-point expansion."]}, "run_times": {"this_property": ["HSE06 single point with band energies (54 atoms, 18 k-points, bands at 9 k-points): 77 s on 16 vCPUs (Intel Xeon).", "r²SCAN+rVV10 single point with independent-particle optics (54 atoms, 36 k-points, 18-point k-mesh for the optics, 218 bands, k·p interpolation between the k-points): 69 s on 16 vCPUs (Intel Xeon).", "r²SCAN+rVV10 single point with independent-particle optics (54 atoms, 36 k-points, 1 k-point for the optics, 76 empty bands): 37 s on 16 vCPUs (Intel Xeon).", "Together these used 49 vCPU-minutes."]}}